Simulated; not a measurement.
{"formula": "RbSrAsCl6", "space_group": "P312", "property": "refractive index and optical absorption", "method": {"name": "r²SCAN+rVV10 by independent particles, moved to HSE06's gap, without excitons, local fields, phonons or spin–orbit coupling", "program": "dft", "known_error": "In our tests on 54 crystals with direct gaps over 1.2 eV, it missed the refractive index measured below the gap by 3% on average, while Abbe numbers were about a quarter too high, and absorption near the edge was often only half the measured."}, "notes": ["The onsets rest on HSE06's gap, which is too narrow in such halides, and leave out excitons, which lower a real edge and so take back part of that error. In our tests on five, that gap lay from 1.5 eV under the measured edge of absorption to 0.3 above it.", "Coordinates of k are in the reciprocal axes of the conventional cell.", "The remaining notes are on the crystal's structure and ground state.", "The gap of a halide in r²SCAN+rVV10 is typically 25 to 35% too narrow, by our tests."], "caution": "Some of these results are doubtful; see the notes after them.", "structure": {"cell": {"a": 7.091, "c": 6.723}, "sites": [["Rb", "1a", 0, 0, 0], ["Sr", "1d", "1/3", "2/3", 0.5], ["As", "1f", "2/3", "1/3", 0.5], ["Cl", "6l", 0.3885, 0.0391, 0.7191]], "relaxed_in": "r²SCAN+rVV10", "starting_structure": "a calculated one from the Alexandria database"}, "values": {"refractive_index_at_long_wavelengths": 1.81, "electronic_permittivity": 3.28, "refractive_index_at_589_nm": 1.87, "refractive_index_at_589_nm_by_polarisation": {"across c": 1.88, "along c": 1.86}, "birefringence_at_long_wavelengths": 0.017, "birefringence_at_589_nm": 0.02, "abbe_number": 19, "onset_of_direct_absorption_at_1_per_μm_eV": 4.56, "onset_above_band_gap_eV": 0.06, "onset_of_direct_absorption_at_10_per_μm_eV": 4.61, "direct_absorption_at_589_nm_per_μm": 0, "efficiency_of_an_ideal_solar_cell_0.5_μm_thick_by_direct_absorption_percent": 0.0}, "ground_state": {"method": "r²SCAN+rVV10", "program": "dft", "energy_above_hull_meV_per_atom": 102, "magnetic_order": "none"}, "notes_on_the_results": {"notes": ["Every transition is moved up by 0.66 eV, which makes the least direct gap 4.56 eV, as in HSE06. The band gap in HSE06 is 4.49 eV, and without phonons nothing is absorbed between the two.", "The transition across r²SCAN+rVV10's least direct gap, at a point near k = (0.33, 0.33, 0.25), is allowed: its Kane energy 2|p|²/m is 1.40 eV, as a mean over polarisations (2.1 across c and 0.00 along c).", "The polarisations' onsets lie close together: their spread, from where one reaches 1 per μm to where all do, is 0.06 eV.", "Up to 12 eV, the mean ε₂, smoothed by 0.1 eV, has peaks of 8.3 at 4.9 eV, 9.7 at 6.7 eV and 2.7 at 8.7 eV.", "Spin–orbit coupling, which is left out, narrows the band gap by 0.10 eV, and may move the onsets by as much."]}, "run_times": {"this_property": ["HSE06 single point with band energies (9 atoms, 3×3×3 k-mesh, bands at 5 k-points): 49 s on 16 vCPUs (Intel Xeon).", "r²SCAN+rVV10 single point with independent-particle optics (9 atoms, 80 k-points, 94 bands, k·p interpolation between the k-points): 50 s on 4 vCPUs (Intel Xeon).", "r²SCAN+rVV10 single point with independent-particle optics (9 atoms, 80 k-points, 1 k-point for the optics, 30 empty bands): 37 s on 4 vCPUs (Intel Xeon).", "Together these used 19 vCPU-minutes."]}}